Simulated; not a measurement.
{"what": "Modifying a surface, as before an etch: added Cl, on bare Ag(100)", "coverage": "12 Cl atoms in the cell, which is 9.0 per nm², or 3/4 for each (1×1) cell of the unreconstructed face", "series": "The coverage changes, through 1, 4, 8, 12, 16 and 24 in the cell.", "method": "Plane-wave PAW DFT in our DFT code, with a smooth cutoff centred on 570 eV, a Γ-centred 3×3 mesh, a dipole correction, and Gaussian smearing of 0.2 eV, extrapolated to zero. Slabs and gases were relaxed in r²SCAN+rVV10. RPBE and rev-vdW-DF2 are single points on the r²SCAN+rVV10 structures and lattice, and of those only rev-vdW-DF2 has dispersion. The cell keeps the untreated lattice, so a modified layer can be strained. Energies have no zero-point, thermal or spin–orbit terms, and none is a barrier. Each slab's energy had a search for lower electronic states, spin-polarised ones included. Each gas is the lowest of a few shapes, in each functional's own lowest spin, which needn't be the measured ground state.", "starting_surface": "Ag₈₀, over 132.9 Å². The slab was cut from the bulk crystal, with 5 atomic layers. The lowest 2 are held at the bulk's places.", "search": "Basin hopping with short anneals, on the learned potentials PET-MAD-XS and PET-MAD-S (1.6), which have no spin, tried 19,982 structures, with the added atoms on the surface, in its bonds and beneath it. From the lowest, 400 more were tried on another learned potential. The lowest structures on like materials, at a lower coverage (repeated at other sites) and with other added elements were also tried here, first on a learned potential. The surface's own atoms could move, but none was added or lost. A structure didn't count if a molecule had come off, if two like added atoms had bonded, if one lay among the held atoms, or if it stood over 6 Å above the starting top. DFT calculated 20 of them and relaxed 13, with PET-MAD-S choosing the optimiser's steps. DFT ranked them without spin, apart from the few that had a search for lower states. The lowest in this cell needn't be the real surface's form, nor one that it can reach.", "known_errors": "This kind's check against measurements passed for structures, and missed for energies and levels. In r²SCAN+rVV10, 25 bond lengths of adatoms on metals, Si and Ge were off by a mean 1.3% (0.03 Å), and the commonest site was right in all 30 layers, though for I on Ni(100) the lowest structure was a rebuilt one, and not the measured overlayer. It overbound H, O, Cl and I on metals by a mean 12% of the bond to the free atom (0.41 eV in 14 cases, against a mark of 8%), and by 28% in the four with a halogen. On those 14, rev-vdW-DF2 erred by 12% and RPBE by 5%. They take the lowest calculated coverage, which can be below the measured one. In r²SCAN+rVV10, eight changes of a work function, ionisation energy or electron affinity were off by a mean 38% (0.51 eV, against a mark of 25%), and 11 of 12 measured signs were right. The largest error was 87% (2.6 eV), for O on diamond, where the search found a rebuilt layer that the real surface needn't have. Against nine measured enthalpies of reactions among main-group gases, the bare electronic energies were off by a mean 2% (0.16 eV) in r²SCAN+rVV10, 8% in RPBE, 5% in rev-vdW-DF2 and 2% in HSE06. Against four of tungsten's fluorides, which also lack spin–orbit coupling, r²SCAN+rVV10 overbound by a mean 7% (0.9 eV). Removal energies haven't been checked against measurements, and aren't etch rates. They can jump by several eV between coverages, with how well the hole heals. Of about 1,600 whose remaining atoms another calculation also reached, a fifth were over 10% lower with the rest in its lowest known form. RPBE's removal energies can be far below the others'. In one test each on Si, TiN and HfO₂, relaxing the slabs in RPBE at its own volume raised them by 1, 5 and 19% (up to 0.65 eV), which closed under a fifth of that difference. A second search, twice as hard and from another seed, ended over 0.05 eV a cell above or below the first in 3 of 78 plain overlayers, and in 33 of 76 rebuilt layers. Those 33 differed by a median 3% of the mean reaction energy (0.04 eV), and four by over 10%. On the same structures and one k-point, VASP differed from our DFT code by a mean 0.7% in both 173 reaction energies (0.01 eV) and 100 removal energies (0.03 eV). Lower structures can still have been missed. A rebuilt layer's shift of levels depends on the structure that its search ended in, which all the methods share. In 76 such layers a second search moved it by a mean 22% (0.24 eV) in r²SCAN+rVV10, and by up to 2 eV, with a change of sign. It moved 78 plain overlayers' shifts by a mean 4%, and seven of those by 0.05 to 0.5 eV.", "lowest_structure_in_r²SCAN+rVV10": "Back bonds broken in the cell: 20. Added atoms that lie beneath a neighbour: 2. Atoms other than H, N, O, S and halogens that lie over 1.2 Å from the starting places that they best match: 3 Ag (up to 4.1 Å; 3 lifted by over 1.5 Å, and at most 2.7).", "reaction_energies_eV (negative is downhill)": [{"reaction": "1/2 Cl₂(g) → Cl(surface)", "mean_from_the_starting_surface": {"r²SCAN+rVV10": -1.76, "RPBE": -1.05, "rev-vdW-DF2": -1.45}, "methods_on_its_sign": "they agree", "mean_from_8_to_12_in_the_cell": {"r²SCAN+rVV10": -1.02, "RPBE": -0.49, "rev-vdW-DF2": -0.81}}, {"reaction": "Cl(g) → Cl(surface)", "mean_from_the_starting_surface": {"r²SCAN+rVV10": -3.07, "RPBE": -2.34, "rev-vdW-DF2": -2.86}, "methods_on_its_sign": "they agree"}, {"reaction": "HCl(g) → Cl(surface) + 1/2 H₂(g)", "mean_from_the_starting_surface": {"r²SCAN+rVV10": -0.8, "RPBE": -0.14, "rev-vdW-DF2": -0.59}, "methods_on_its_sign": "they agree"}], "taking_off_an_atom": {"about": "The energy to take one atom of the surface into the gas, alone or with ligands from within 5 Å. PET-MAD-S ranked up to 12 unlike atoms that have enough within that reach, mostly with only their own and the nearest others, and DFT relaxed what the easiest of those left behind. That had no further search, so each value is an upper bound on its reaction's energy in this cell. A lone atom was taken from a modified site. Bonds and moves are net changes, since a like atom can drop into the hole. Only these products were tried.", "from_this_surface": [{"leaves_as": "Ag(g)", "its_unpaired_electrons_in_r²SCAN+rVV10": 1, "energy_eV": {"r²SCAN+rVV10": 3.17, "RPBE": 1.96, "rev-vdW-DF2": 2.76}, "methods_on_the_sign": "they agree", "bonds_cut": {"Ag–Ag": 7, "Ag–Cl": 2}, "atoms_tried": 9, "largest_move_of_the_rest_Å": 0.8}, {"leaves_as": "AgCl(g)", "its_unpaired_electrons_in_r²SCAN+rVV10": 0, "energy_eV": {"r²SCAN+rVV10": 2.6, "RPBE": 0.87, "rev-vdW-DF2": 2.13}, "methods_on_the_sign": "they agree", "bonds_cut": {"Ag–Ag": 1, "Ag–Cl": 4}, "net_bonds_gained_by_the_rest": {"Ag–Ag": 1, "Ag–Cl": 1}, "its_ligands": "It had 1 of its 1 ligand already.", "atoms_tried": 10, "largest_move_of_the_rest_Å": 1.59}], "from_the_starting_surface": [{"leaves_as": "Ag(g)", "its_unpaired_electrons_in_r²SCAN+rVV10": 1, "energy_eV": {"r²SCAN+rVV10": 3.69, "RPBE": 2.36, "rev-vdW-DF2": 3.23}, "methods_on_the_sign": "they agree", "bonds_cut": {"Ag–Ag": 8}, "atoms_tried": 1, "largest_move_of_the_rest_Å": 0.04}]}, "the_modified_layer": {"about": "All in r²SCAN+rVV10, as means over each group. For the surface's own atoms, two numbers are the values before and after the modification. Bonds are judged by distance. A back bond joins two of the starting surface's atoms, other than H and terminal groups, and counts as broken once it's 25% longer or another atom has gone into it. ICOHP (more negative for a stronger covalent bond, and not a bond energy) and the bond order ICOBI come from our DFT code's own, still provisional projection, and compare only between bonds of the same elements. Bader's charges are left out where their basins are in doubt. Löwdin's depend on the projection, and show only trends.", "added_atoms": [{"atoms": "6 Cl, bonded to 3 Ag", "height_over_those_Å": 1.31, "Bader_charge_e": -0.53, "Löwdin_charge_e": -0.51, "Cl–Ag": {"length_Å": 2.578, "range_Å": [2.41, 2.8], "ICOHP_eV": -1.15, "ICOBI": 0.19}}, {"atoms": "4 Cl, bonded to 4 Ag", "height_over_those_Å": 1.73, "Bader_charge_e": -0.51, "Löwdin_charge_e": -0.5, "Cl–Ag": {"length_Å": 2.684, "range_Å": [2.58, 2.78], "ICOHP_eV": -0.77, "ICOBI": 0.13}}, {"atoms": "2 Cl, bonded to 6 Ag, with at least one of those over 0.6 Å above it", "height_over_those_Å": 0.37, "Bader_charge_e": -0.58, "Löwdin_charge_e": -0.56, "Cl–Ag": {"length_Å": 2.888, "range_Å": [2.79, 2.99], "ICOHP_eV": -0.42, "ICOBI": 0.07}}], "lowest_and_highest_added_atom_over_the_starting_top_Å": [0.16, 4.05], "mean_distance_to_the_nearest_like_added_atom_Å": {"Cl": 3.51}, "the_surface's_atoms": [{"atoms": "3 Ag, bonded to 1 Cl of the added atoms", "rise_Å": 0.04, "Bader_charge_e": [0.02, 0.11], "change_of_Löwdin_charge_e": 0.07, "back_bonds_an_atom": {"before": 12.0, "kept": 10.3, "broken": 1.7}, "kept_back_bonds": {"to": "Ag", "length_Å": [2.878, 2.904], "ICOHP_eV": [-0.59, -0.59], "ICOBI": [0.084, 0.089]}}, {"atoms": "8 Ag, bonded to 2 Cl of the added atoms", "rise_Å": 0.0, "Bader_charge_e": [-0.02, 0.25], "change_of_Löwdin_charge_e": 0.27, "back_bonds_an_atom": {"before": 8.5, "kept": 8.0, "broken": 0.5}, "kept_back_bonds": {"to": "Ag", "length_Å": [2.872, 2.876], "ICOHP_eV": [-0.65, -0.59], "ICOBI": [0.102, 0.092]}}, {"atoms": "6 Ag, bonded to 3 Cl of the added atoms", "rise_Å": 0.09, "Bader_charge_e": [-0.02, 0.32], "change_of_Löwdin_charge_e": 0.35, "back_bonds_an_atom": {"before": 8.0, "kept": 7.0, "broken": 1.0}, "kept_back_bonds": {"to": "Ag", "length_Å": [2.868, 2.898], "ICOHP_eV": [-0.64, -0.58], "ICOBI": [0.102, 0.093]}}, {"atoms": "3 lifted Ag, bonded to 3 Cl of the added atoms", "rise_Å": 2.67, "Bader_charge_e": [-0.02, 0.56], "change_of_Löwdin_charge_e": 0.52, "back_bonds_an_atom": {"before": 8.0, "kept": 1.0, "broken": 7.0}, "kept_back_bonds": {"to": "Ag", "length_Å": [2.883, 2.849], "ICOHP_eV": [-0.77, -0.5], "ICOBI": [0.125, 0.083]}}], "broken_back_bonds_in_the_cell": 20}, "levels_eV": {"work_function_before_and_after": {"r²SCAN+rVV10": [4.28, 5.89], "RPBE": [4.05, 5.62], "rev-vdW-DF2": [4.53, 5.95]}, "its_change": {"r²SCAN+rVV10": 1.62, "RPBE": 1.57, "rev-vdW-DF2": 1.42}}, "other_structures": {"others_that_r²SCAN+rVV10_relaxed_to_within_0.01_to_0.2_eV_a_cell": 2, "some_with_other_sites_or_bonds (which needn't be the next lowest)": [{"r²SCAN+rVV10_energy_above_this_one_eV_a_cell": 0.27, "added_atoms": "4 Cl bonded to 4 Ag; 3 Cl bonded to 3 Ag; 3 Cl bonded to 4 Ag, with at least one of those over 0.6 Å above it; 2 Cl bonded to 5 Ag, with at least one of those over 0.6 Å above it. Broken bonds of the surface's own: 20. New ones: 1."}, {"r²SCAN+rVV10_energy_above_this_one_eV_a_cell": 0.96, "added_atoms": "12 Cl bonded to 3 Ag. Broken bonds of the surface's own: 0."}]}, "structure": {"about": "Relaxed in r²SCAN+rVV10, in Cartesian Å, and without its 48 deepest atoms.", "cell": [[11.53, 0.0, 0.0], [0.0, 11.53, 0.0], [0.0, 0.0, 28.0]], "added": ["Cl 5.98 5.55 14.18", "Cl 1.58 5.58 12.41", "Cl 5.95 9.95 12.41", "Cl 5.96 2.16 12.38", "Cl 9.36 5.56 12.38", "Cl 2.77 0.12 11.91", "Cl 11.41 8.76 11.91", "Cl 8.89 0.03 11.88", "Cl 11.50 2.63 11.88", "Cl 3.69 7.84 10.72", "Cl 4.40 4.49 10.29", "Cl 7.05 7.13 10.28"], "others": ["Ag 3.95 5.52 12.86", "Ag 6.00 7.58 12.85", "Ag 7.56 3.96 12.67", "Ag 4.42 10.28 10.25", "Ag 1.25 7.11 10.25", "Ag 9.94 7.15 10.22", "Ag 4.37 1.59 10.22", "Ag 7.25 1.51 10.21", "Ag 10.02 4.28 10.21", "Ag 1.43 10.10 10.20", "Ag 7.25 10.11 10.18", "Ag 1.42 4.28 10.18", "Ag 1.46 1.43 10.11", "Ag 10.10 10.07 10.11", "Ag 10.10 1.43 10.07", "Ag 7.18 4.35 10.00", "Ag 2.87 8.66 8.17", "Ag 2.82 5.78 8.16", "Ag 5.75 8.71 8.16", "Ag 2.92 0.01 8.15", "Ag 11.52 8.61 8.15", "Ag 5.79 0.04 8.15", "Ag 11.49 5.74 8.15", "Ag 8.65 11.53 8.11", "Ag 0.00 2.88 8.11", "Ag 2.87 2.88 8.09", "Ag 8.65 8.66 8.09", "Ag 8.65 2.88 8.09", "Ag 0.03 11.50 8.08", "Ag 5.78 2.85 8.07", "Ag 8.68 5.75 8.07", "Ag 5.72 5.81 8.07"]}, "run_times": ["r²SCAN+rVV10 relaxation of the starting surface in our DFT code, with other functionals' single points (80 atoms): 1,541 s on 16 vCPUs (AMD EPYC).", "r²SCAN+rVV10 relaxations of a gas in our DFT code, with other functionals' single points, 6 runs (1 to 2 atoms): 29 to 343 s each on 8 vCPUs (AMD EPYC).", "relaxations with the treatment undone, on the learned potential PET-MAD-S (1.6): 39 s on 32 vCPUs (AMD EPYC).", "r²SCAN+rVV10 relaxations of the surfaces that products leave behind, in our DFT code, with other functionals' single points, 2 runs (79 to 90 atoms): 731 to 3,922 s each on 32 vCPUs (AMD EPYC).", "basin hopping on the learned potentials PET-MAD-XS and PET-MAD-S (1.6), 2 runs (92 atoms): 1,815 to 2,892 s each on 16 vCPUs (AMD EPYC, Intel Xeon).", "random changes to structures, with no calculation, 2 runs: 5 to 6 s each on 4 vCPUs (AMD EPYC, Intel Xeon).", "relaxations with a learned potential, and not DFT, 7 runs (92 atoms): 1 to 37 s each on one shared H100.", "r²SCAN+rVV10 relaxations of a coverage's candidates in our DFT code, with other functionals' single points (92 atoms): 4,537 s on 32 vCPUs (AMD EPYC)."]}